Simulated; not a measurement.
{"formula": "BaSrHf2O6", "space_group": "I-42m", "property": "elastic stiffness", "method": {"name": "r²SCAN, from the stresses under small strains with the atoms relaxed, at 0 K", "program": "dft", "known_error": "In our tests of r²SCAN on semiconductors and insulators without moments, the bulk modulus was typically 6% from the measured one (167 crystals), and the shear modulus 4%, mostly too high (57)."}, "notes": ["The values leave out spin–orbit coupling.", "The remaining notes are on the crystal's structure and ground state.", "The gap in r²SCAN is typically 20 to 30% too narrow, by our tests."], "caution": "Some of these results are doubtful; see the notes after them.", "values": {"bulk_modulus_GPa": null, "shear_modulus_GPa": null, "young_modulus_GPa": null, "poisson_ratio": null, "elastically_stable": null, "elastic_constants_GPa": null, "density_g_per_cm3": 7.96}, "structure": {"cell": {"a": 5.824, "c": 8.34}, "sites": [["Ba", "2a", 0, 0, 0], ["Sr", "2b", 0, 0, 0.5], ["Hf", "4d", 0, 0.5, 0.25], ["O", "4c", 0, 0.5, 0], ["O", "8i", 0.212, 0.212, 0.2595]], "relaxed_in": "r²SCAN", "starting_structure": "a calculated one from the Alexandria database"}, "ground_state": {"method": "r²SCAN", "program": "dft", "energy_above_hull_meV_per_atom": 14, "magnetic_order": "none"}, "notes_on_the_results": {"notes": ["A strain of about 1% moves atoms by up to 0.17 Å, too far for the stresses to be taken as linear in it, so there are no reliable elastic constants. The crystal is very soft along that motion, or unstable. Atoms of the site O1, counting that element's sites in the structure's order, move furthest, one of them roughly along b, under the strain ε₂ = +1%, ε₅ = −1.5% (x along a and y in the plane of a and b).", "A linear fit to the stresses all the same gives, in GPa, C₁₁ = 266, C₁₂ = 86.1, C₁₃ = 106, C₃₃ = 357, C₄₄ = 92.1, C₆₆ = 120 (atoms relaxed under strains of about 1%, x along a and y in the plane of a and b). Hill's mean of those gives a bulk modulus of 163 GPa and a shear modulus of 99.4 GPa. These numbers may be far off, and don't count as results."]}, "run_times": {"this_property": ["r²SCAN relaxation in a fixed cell for the elastic constants, 2 runs (10 atoms, 5×5×5 k-mesh): 24 s (6 steps) and 29 s (7 steps) on 16 vCPUs (AMD EPYC).", "r²SCAN relaxation in a fixed cell for the elastic constants, 2 runs (10 atoms, 5×5×5 k-mesh, 4 steps): 26 s each on 4 vCPUs (AMD EPYC).", "Together these used 18 vCPU-minutes."]}}